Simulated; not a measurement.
{"material": "amorphous Zn₅₂Si₃₀W₁₈ oxide", "nominal_atomic_percent": {"O": 62.41, "Si": 11.28, "W": 6.77, "Zn": 19.55}, "how_its_cells_were_made": "The learned potential PET-MAD-S 1.6 cooled 6 melts of about 100 atoms (starting temperature 3100 to 4300 K) at 69 to 94 K/ps, with its pressure corrected to DFT's, to 45% of their starting temperature, and then to 300 K in a few ps. VASP, in r²SCAN+rVV10 without spin, then relaxed each glass's atoms and volume at 0 K. Springs kept the hot anions from pairing. So fast a quench leaves more disorder than a real glass has, and the composition may really crystallise or unmix.", "cell": "Number 2 of 6. One cell's values scatter about the glass's.", "atoms_in_the_cell": {"O": 62, "Si": 11, "W": 7, "Zn": 19}, "structure": {"method": "A learned potential's quench, last relaxed in r²SCAN+rVV10 by our DFT code.", "cubic_cell_side_angstrom": 11.048, "positions_angstrom": {"O": [[9.93, 9.08, 4.94], [4.26, 5.2, 7.7], [2.88, 9.16, 1.62], [3.33, 7.4, 8.27], [6.52, 2.73, 0.48], [0.55, 2.88, 0.2], [4.89, 5.9, 3.96], [4.69, 0.08, 1.79], [7.34, 10.73, 9.41], [9.63, 8.87, 10.81], [1.91, 1.99, 5.87], [5.37, 4.85, 1.52], [4.21, 8.7, 5.08], [10.83, 7.09, 8.77], [0.92, 5.3, 7.05], [4.99, 0.8, 9.37], [2.47, 0.95, 3.09], [10.35, 9.69, 8.43], [7.26, 7.39, 9.1], [0.93, 8.43, 3.4], [6.52, 10.43, 5.04], [3.35, 10.39, 7.19], [0.64, 6.93, 0.42], [4.25, 2.44, 7.34], [2.42, 0.54, 0.16], [8.57, 10.27, 6.73], [9.78, 1.99, 1.92], [10.55, 4.62, 2.11], [7.17, 9.79, 1.31], [8.26, 1.47, 5.3], [3.97, 2.84, 1.05], [6.45, 0.72, 7.15], [6.1, 6.74, 6.1], [10.6, 4.72, 9.57], [5.07, 6.32, 10.03], [5.76, 2.51, 3.03], [11.05, 0.34, 6.23], [3.28, 3.91, 4.4], [5.23, 8.12, 2.38], [10.2, 3.12, 7.27], [1.97, 1.27, 8.46], [8.96, 3.16, 10.82], [7.21, 2.35, 9.04], [1.49, 9.16, 9.85], [4.2, 0.61, 5.33], [0.92, 8.68, 6.63], [7.36, 6.13, 3.78], [5.04, 9.12, 10.67], [10.26, 0.87, 10.48], [7.21, 6.89, 0.6], [0.01, 2.77, 4.08], [8.71, 3.77, 3.63], [5.62, 9.13, 7.39], [7.22, 4.84, 9.9], [0.38, 10.56, 1.68], [9.45, 7.66, 2.65], [2.71, 5.75, 2.43], [9.02, 5.69, 7.16], [2.74, 6.41, 5.14], [10.56, 6.57, 4.64], [6.24, 4.19, 5.44], [2.75, 5.32, 10.1]], "Si": [[3.31, 5.48, 3.94], [7.54, 0.23, 6.02], [10.06, 3.27, 2.89], [10.11, 2.19, 0.35], [6.47, 0.92, 8.79], [6.68, 6.34, 10.22], [6.25, 5.71, 4.85], [10.51, 8.0, 3.83], [5.45, 3.24, 1.6], [7.46, 3.3, 10.32], [3.78, 6.0, 9.04]], "W": [[10.45, 4.8, 7.82], [0.1, 8.08, 10.15], [5.42, 9.51, 1.31], [2.99, 1.25, 7.02], [2.07, 10.77, 1.74], [10.46, 9.8, 6.6], [4.92, 9.98, 5.98]], "Zn": [[4.12, 6.93, 6.49], [1.08, 1.4, 10.06], [2.3, 8.99, 8.11], [6.19, 6.43, 2.23], [9.19, 10.55, 9.76], [0.27, 4.88, 0.32], [6.28, 9.1, 9.19], [3.51, 4.91, 0.74], [10.17, 2.06, 5.67], [8.46, 8.32, 1.22], [1.0, 6.81, 5.83], [1.85, 7.48, 2.07], [7.2, 2.86, 4.35], [7.45, 6.65, 7.38], [4.44, 1.17, 3.48], [1.9, 2.62, 4.03], [4.2, 1.35, 10.93], [4.44, 3.97, 6.24], [9.24, 5.73, 3.41]]}}, "density": {"method": "The volume that VASP's r²SCAN+rVV10 gave after the learned potential's quench.", "known_error": "It was 4% from the measured density (root mean square) in 45 oxide glasses and dense films.", "g_per_cm3": 4.72}, "thermal_conductivity": {"method": "Calculated by the harmonic theory of Allen and Feldman, in r²SCAN+rVV10 without spin, by our plane-wave PAW DFT code. That relaxed the cell's atoms again at its volume, to 0.003 eV/Å, and found its force constants by perturbation theory, at 500 eV and Γ. They were interpolated to 4×4×4 wavevectors, with the long-ranged forces of the Born charges. A mode's diffusivity sums its couplings to the others by the heat flux, and we gave that sum's delta function a Gaussian's standard deviation of 1.1 meV, which is four spacings of the lower half of the modes. The modes have Bose–Einstein statistics, and the structure is frozen at every temperature. Anharmonicity, the long free paths of sound waves, any electrons' heat and a film's interfaces are left out.", "known_error": "It usually reads low, and it failed its check on films. For about 55 bulk oxide glasses at room temperature, it gave a median 0.8 of the measured value, and 0.65 to 1.1 for eight in ten. About a quarter of those were measured as diffusivities, which we multiplied by our own heat capacities. For 19 oxide and nitride films the median was 0.8 too, but that range was 0.5 to 1.6, and it predicted the changes between one laboratory's films no better than assuming none. In–Zn and In–Ga–Zn oxides read 0.45 to 0.75, and no oxide of Hf or Zr could be checked. Other temperatures are nearly unchecked, and the cold values can be much lower still, as Si₃N₄'s was at 100 K.", "at_300_k_w_per_m_k": 0.542, "along_x_y_and_z_at_300_k_w_per_m_k": [0.517, 0.547, 0.561], "by_temperature_w_per_m_k": {"100 K": 0.349, "150 K": 0.431, "200 K": 0.482, "250 K": 0.516, "300 K": 0.542, "400 K": 0.577, "500 K": 0.599, "600 K": 0.614}}, "dielectric_response": {"method": "Perturbation theory in r²SCAN+rVV10 by our DFT code, on a shifted 2×2×2 mesh, with the ions' part from the harmonic modes at Γ. One soft mode can dominate that part in a cell.", "known_error": "These weren't themselves checked against measurements. In 356 oxide cells both constants were a median 2% above those of a method in VASP, whose static constant erred by about 25% against measured oxides. That one was 1.6 to 1.8 times too high for five of nine films with much La or Zr, and only 0.4 to 0.6 of the four highest measured constants, those of Nb₂O₅, SrTa₂O₆, LaLuO₃ and a bismuth borate.", "electronic_dielectric_constant": 3.09, "static_dielectric_constant": 8.14, "mean_born_charges_e": {"O": -1.75, "Si": 3.23, "W": 4.4, "Zn": 2.22}}, "run_times": ["r²SCAN+rVV10 relaxation, perturbation theory with a field and Allen–Feldman sums in our DFT code (99 atoms): 591 s on 16 vCPUs (AMD EPYC)."]}